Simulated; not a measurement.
{"formula": "Tl2SnSeS", "space_group": "P2_1/m", "property": "Mössbauer parameters", "of": {"nucleus": "119Sn"}, "method": {"name": "r²SCAN+rVV10", "program": "dft", "known_error": "In our tests its isomer shifts missed 27 measured ones by 0.12 mm/s on average, and its splittings were typically a quarter off, and too large for tin(II)."}, "notes": ["The parameters are for atoms at rest. Velocities are for the γ ray of 23.87 keV. The splitting has the sign of eQVzz, for the excited level's tabulated quadrupole moment Q of −132 mb (Stone, IAEA, INDC(NDS)-0833, 2021).", "The isomer shift is against CaSnO₃ or SnO₂, from the density at the nucleus by a straight line that is fitted to the measured shifts of 27 sites. How well it ranks similar crystals hasn't been tested.", "Spin–orbit coupling is left out, which can move the gradients at and beside Tl and Sn. In our tests it moved some heavy elements' by next to nothing, and Bi's in Bi₂Se₃ by over half.", "The remaining notes are on the crystal's structure and ground state.", "Without spin–orbit coupling, a narrow gap in r²SCAN+rVV10 of a compound of Sb, Te, Hg or Tl can be too wide as well as too narrow."], "values": {"sites": {"Sn": {"isomer_shift_mm_per_s": 2.63, "quadrupole_splitting_mm_per_s": 1.06, "Vzz_1e21_V_per_m2": -12.8, "asymmetry": 0.12, "Vzz_axis": "at 41° to its shortest bond (to S)"}}}, "structure": {"cell": {"a": 8.767, "b": 4.162, "c": 8.914, "beta": 111.43}, "sites": [["Tl", "2e", 0.1083, 0.25, 0.3282], ["Tl", "2e", 0.2389, 0.25, 0.8519], ["Sn", "2e", 0.4934, 0.25, 0.3582], ["Se", "2e", 0.5874, 0.25, 0.8554], ["S", "2e", 0.796, 0.25, 0.426]], "relaxed_in": "r²SCAN+rVV10", "starting_structure": "a calculated one from the Alexandria database"}, "ground_state": {"method": "r²SCAN+rVV10", "program": "dft", "energy_above_hull_meV_per_atom": 14, "magnetic_order": "none"}, "notes_on_the_results": {"notes": ["By Löwdin's projections, Sn's valence shell holds 1.55 s and 2.04 p electrons, of which the p orbital along the axis of Vzz holds 0.77 electrons, and the two across it 0.64 each on average. These counts move charge from anions to cations, so they compare only between sites with like neighbours, and to about 0.03 electron. In our tests an imbalance of under 0.2 electron followed the gradient poorly. In a few test crystals an s electron was worth about +3.6 mm/s of shift, and a p electron −0.4."]}, "run_times": {"this_property": ["r²SCAN+rVV10 single point with electric field gradients (10 atoms, 144 k-points): 12 s on 16 vCPUs (Intel Xeon).", "r²SCAN+rVV10 single point (10 atoms, 144 k-points): 21 s on 16 vCPUs (Intel Xeon).", "Together these used 8.8 vCPU-minutes."]}}